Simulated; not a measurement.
{"guest": "Si", "face": "ε-TaN(10-11)", "about": "Si in place of Ta, from the face inwards. That bears on whether it gathers at the face of a growing film of TaN, or is buried in it. The face was cut from the crystal with a = 5.21, c = 2.91 Å, with N outermost.", "method": "Plane-wave PAW DFT in VASP 6.6.1, with its usual datasets at 450 eV. rev-vdW-DF2 made the structures, from the proposals of the learned potential PET-MAD. RPBE, BEEF-vdW and r²SCAN+rVV10 are single points on those, with all lengths scaled to each one's own lattice. The face is an ideal one, in a small cell with no other defect, and energies are electronic unless they say otherwise. The slab is Ta45N45, 11.6 Å thick with its lowest 33 atoms held, in a cell of 0.84 nm² by 25.2 Å. Its k-mesh is 2×2 shifted for structures and 4×4 shifted for energies, which are extrapolated from a Gaussian smearing of 0.2 eV, and have a dipole correction. The slab's runs have no spin, and each state was tested for a magnet from one start in rev-vdW-DF2. Against rev-vdW-DF2's, lengths are +0.8% in RPBE, +0.4% in BEEF-vdW, -0.2% in r²SCAN+rVV10. The guest is counted from solid Si, and the atom that it replaces from solid Ta, which needn't be in equilibrium with this compound.", "search": "One Ta atom was replaced in each of 4 of its planes, which belong to 2 unlike sublattices. Energies are compared within each. At each site, PET-MAD relaxed 32 starts up to 1.5 Å off the site, and DFT the lowest one or two that stayed within 2.4 Å of it and left the other atoms on theirs. Any structure in which whole planes of the film had slid was set aside, even if lower, since these values are for the unfaulted film. The guest may be lower between the atoms, on top of the face, or where a neighbour has filled the site, none of which is sought here, and nor is any barrier.", "known_errors": ["Our check against measurements, mostly quoted ones, had only lone atoms in pure metals, with no halogen and only two on a lattice site. It added the interstitials' zero-point energies. For the deepest H's energy against the enthalpy of solution in the bulk, in 14 cases (H), rev-vdW-DF2 was off by a mean 0.11 eV (24% of their mean size), and by 21% in the changes between them, which met our mark. The first figure is 42% in RPBE, 52% in BEEF-vdW and 23% in r²SCAN+rVV10. For the face's state against the deepest, beside the enthalpy of segregation, in 15 cases (C, S, Si and H), rev-vdW-DF2 was off by a mean 0.29 eV (23% of their mean size), and by 56% in the changes between them, which missed our mark. The first figure is 25% in RPBE, 25% in BEEF-vdW and 30% in r²SCAN+rVV10. Those on a lattice site were off by 0.70 eV (50%) and 0.75 eV (79%), against measurements that we had marked beforehand as weak.", "In random samples, the differences between a case's states and tops moved by a mean 0.01 eV (1% of their mean size) and at most 0.10 eV, in 174 cases, with two more k-points each way in rev-vdW-DF2. Lone atoms' formation energies then moved by a mean 0.01 eV (1% of their mean size) and at most 0.14 eV, in 171 cases. The Bader charges' grid wasn't tested.", "Our DFT code, a second code with its own datasets, differed on the energies between states and tops by a mean 0.02 eV (1% of their mean size) and at most 0.14 eV, in 122 cases, and in r²SCAN+rVV10 by a mean 0.02 eV (1% of their mean size) and at most 0.15 eV, in 122 cases. It didn't repeat the formation energies.", "On lattice sites, a larger slab moved those differences in rev-vdW-DF2 by a mean 0.11 eV (13% of their mean size) and at most 0.53 eV, in 18 cases, and the formation energies by a mean 0.09 eV (5% of their mean size) and at most 0.59 eV, in 20 cases.", "Between the atoms, a larger slab moved those differences in rev-vdW-DF2 by a mean 0.08 eV (4% of their mean size) and at most 0.37 eV, in 9 cases, and the formation energies by a mean 0.05 eV (4% of their mean size) and at most 0.20 eV, in 9 cases.", "With three times the starts, on the same potential, 1 of 119 states and 1 of 15 tops were new or over 0.05 eV lower."], "sites": [{"site_under_the_outermost_atoms_Å": 0.6, "sublattice": "A", "the_guest_lies": "in the site", "formation_energy_eV": {"rev-vdW-DF2": 1.34, "RPBE": 1.23, "BEEF-vdW": 1.2, "r²SCAN+rVV10": 1.48, "range": "0.28 eV, 21% of their mean size", "signs": "agree"}, "energy_over_that_at_3.7_Å_eV": {"rev-vdW-DF2": -3.24, "RPBE": -3.18, "BEEF-vdW": -3.24, "r²SCAN+rVV10": -3.36, "range": "0.18 eV, 6% of their mean size", "signs": "agree"}, "in_rev-vdW-DF2": {"move_off_the_site_Å": 0.5, "height_over_the_clean_face's_outermost_atoms_Å": -0.58, "nearest_neighbours_Å": {"N": [1.79, 1.95], "Ta": [2.68, 2.74]}, "bader_charge_e": 1.12, "largest_move_of_a_film_atom_Å": 0.2, "it_and_its_neighbours_Å": "Si 0.00 0.00 -0.58; N -0.20 1.68 0.00; N -1.01 0.33 -2.21; Ta 2.47 -0.80 -1.27; Ta 1.47 2.29 -0.93"}}, {"site_under_the_outermost_atoms_Å": 0.9, "sublattice": "B", "the_guest_lies": "in the site", "formation_energy_eV": {"rev-vdW-DF2": 1.73, "RPBE": 1.73, "BEEF-vdW": 1.67, "r²SCAN+rVV10": 1.86, "range": "0.19 eV, 11% of their mean size", "signs": "agree"}, "energy_over_that_at_3.3_Å_eV": {"rev-vdW-DF2": -0.87, "RPBE": -0.84, "BEEF-vdW": -0.89, "r²SCAN+rVV10": -0.97, "range": "0.13 eV, 15% of their mean size", "signs": "agree"}, "in_rev-vdW-DF2": {"move_off_the_site_Å": 0.31, "height_over_the_clean_face's_outermost_atoms_Å": -1.16, "nearest_neighbours_Å": {"N": [1.78, 1.82, 1.9], "Ta": [2.6]}, "bader_charge_e": 1.97, "largest_move_of_a_film_atom_Å": 0.28, "it_and_its_neighbours_Å": "Si 0.00 0.00 -1.16; N -1.39 -0.41 -0.12; N 1.63 -0.71 -0.81; N 0.13 1.83 -1.65; Ta -0.80 -1.10 -3.38"}}, {"site_under_the_outermost_atoms_Å": 3.3, "sublattice": "B", "the_guest_lies": "in the site", "formation_energy_eV": {"rev-vdW-DF2": 2.6, "RPBE": 2.57, "BEEF-vdW": 2.56, "r²SCAN+rVV10": 2.83, "range": "0.27 eV, 10% of their mean size", "signs": "agree"}, "in_rev-vdW-DF2": {"move_off_the_site_Å": 0.44, "height_over_the_clean_face's_outermost_atoms_Å": -2.97, "nearest_neighbours_Å": {"N": [1.83, 1.84, 1.84], "Ta": [2.52]}, "bader_charge_e": 1.92, "largest_move_of_a_film_atom_Å": 0.32, "it_and_its_neighbours_Å": "Si 0.00 0.00 -2.97; N 1.31 -1.23 -3.33; N -0.16 1.38 -4.17; N -1.60 -0.79 -2.53; Ta 0.72 1.07 -0.81"}}, {"site_under_the_outermost_atoms_Å": 3.7, "sublattice": "A", "the_guest_lies": "in the site", "formation_energy_eV": {"rev-vdW-DF2": 4.58, "RPBE": 4.41, "BEEF-vdW": 4.43, "r²SCAN+rVV10": 4.84, "range": "0.43 eV, 9% of their mean size", "signs": "agree"}, "in_rev-vdW-DF2": {"move_off_the_site_Å": 0.63, "height_over_the_clean_face's_outermost_atoms_Å": -3.79, "nearest_neighbours_Å": {"N": [1.87, 1.89, 1.89, 1.96], "Ta": [2.63]}, "bader_charge_e": 2.18, "largest_move_of_a_film_atom_Å": 0.16, "it_and_its_neighbours_Å": "Si 0.00 0.00 -3.79; N 1.09 1.46 -3.36; N 0.25 0.25 -5.65; N -0.52 -0.12 -1.98; N -1.37 -1.31 -4.25; Ta -2.47 0.02 -2.91"}}], "doubts": ["Some of these results are doubtful; see the notes after them."], "notes_on_the_results": {"doubts": ["The state at 3.7 Å isn't the lowest that was found. A structure with one of the film's atoms moved by over 1.5 Å lies 0.23 eV lower, in rev-vdW-DF2 on the structures' mesh, and such structures weren't sought for themselves."]}, "run_times": ["rev-vdW-DF2 single points on a crystal at several volumes in VASP, 3 runs (1 to 6 atoms): 395 to 472 s each on 16 vCPUs (AMD EPYC).", "RPBE single points on a crystal at several volumes in VASP, 3 runs (1 to 6 atoms): 23 to 100 s each on 16 vCPUs (AMD EPYC).", "BEEF-vdW single points on a crystal at several volumes in VASP, 3 runs (1 to 6 atoms): 386 to 478 s each on 16 vCPUs (AMD EPYC).", "r²SCAN+rVV10 single points on a crystal at several volumes in VASP, 3 runs (1 to 6 atoms): 97 to 367 s each on 16 vCPUs (AMD EPYC, Intel Xeon).", "a search with the learned potential PET-MAD, 5 runs (90 atoms): 61 to 98 s each on 16 vCPUs (AMD EPYC, Intel Xeon).", "rev-vdW-DF2 relaxation of a slab in VASP, with the learned potential PET-MAD choosing the steps, 10 runs (90 atoms): 636 to 987 s each on 16 vCPUs (AMD EPYC, Intel Xeon).", "rev-vdW-DF2 single point on a slab in VASP, with Bader's charges by critic2, 6 runs (90 atoms): 762 to 1,258 s each on 16 vCPUs (AMD EPYC, Intel Xeon).", "RPBE, BEEF-vdW and r²SCAN+rVV10 single points on a slab in VASP, 5 runs (90 atoms): 3,381 to 7,177 s each on 16 vCPUs (AMD EPYC, Intel Xeon).", "rev-vdW-DF2 test for spin in VASP, 5 runs (90 atoms): 1,004 to 4,919 s each on 16 vCPUs (AMD EPYC, Intel Xeon)."]}